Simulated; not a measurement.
{"material": "amorphous In₆₁Si₂₈Sn₁₁ oxide", "nominal_atomic_percent": {"In": 22.63, "O": 62.89, "Si": 10.39, "Sn": 4.08}, "how_its_cells_were_made": "The learned potential PET-MAD-S 1.6 cooled 6 melts of about 98 atoms (starting temperature 3300 to 4000 K) at 72 to 88 K/ps, with its pressure corrected to DFT's, to 45% of their starting temperature, and then to 300 K in a few ps. VASP, in r²SCAN+rVV10 without spin, then relaxed each glass's atoms and volume at 0 K. Springs kept the hot anions from pairing. So fast a quench leaves more disorder than a real glass has, and the composition may really crystallise or unmix.", "cell": "Number 6 of 6. One cell's values scatter about the glass's.", "atoms_in_the_cell": {"In": 22, "O": 63, "Si": 11, "Sn": 4}, "structure": {"method": "A learned potential's quench, last relaxed in r²SCAN+rVV10 by our DFT code.", "cubic_cell_side_angstrom": 10.981, "positions_angstrom": {"In": [[4.38, 1.3, 3.09], [8.21, 8.26, 1.38], [3.54, 2.82, 6.58], [9.37, 1.56, 1.69], [8.47, 3.02, 4.43], [8.4, 5.22, 9.62], [4.17, 9.49, 1.48], [2.27, 1.7, 9.39], [7.27, 10.78, 3.27], [0.81, 4.05, 4.04], [10.35, 7.71, 9.67], [10.85, 5.26, 0.85], [0.1, 2.69, 6.93], [3.82, 6.46, 6.77], [0.34, 9.22, 1.58], [10.57, 6.33, 6.66], [8.26, 10.49, 10.15], [7.19, 2.16, 8.59], [0.59, 0.73, 4.26], [3.62, 10.12, 7.98], [5.32, 8.04, 4.01], [6.62, 8.69, 7.22]], "O": [[2.74, 4.5, 3.22], [6.14, 6.99, 5.8], [4.04, 4.5, 5.49], [0.03, 0.22, 6.71], [0.23, 2.12, 8.92], [9.01, 3.3, 8.96], [9.72, 9.13, 0.02], [4.66, 8.12, 8.12], [8.32, 9.18, 6.24], [0.11, 0.37, 1.89], [9.47, 10.55, 4.38], [6.7, 1.0, 10.3], [9.91, 8.12, 2.65], [10.06, 3.35, 0.39], [7.19, 4.57, 4.78], [4.28, 1.92, 9.88], [1.67, 1.91, 0.34], [5.18, 10.15, 3.34], [5.79, 2.13, 7.07], [7.24, 8.87, 9.22], [8.71, 6.59, 5.49], [7.72, 1.87, 2.87], [2.12, 3.71, 8.18], [4.51, 4.96, 7.95], [3.02, 1.12, 7.53], [2.49, 6.07, 1.39], [7.39, 8.49, 3.53], [6.28, 6.35, 9.55], [4.62, 5.93, 3.38], [9.38, 6.5, 8.33], [10.95, 7.99, 5.48], [7.07, 0.61, 5.27], [5.09, 3.2, 3.24], [3.77, 8.06, 5.49], [4.79, 0.54, 1.16], [5.41, 10.39, 6.84], [1.02, 7.62, 0.08], [9.1, 6.4, 0.2], [2.2, 10.25, 1.06], [1.96, 9.41, 6.74], [3.48, 7.99, 2.79], [8.13, 10.48, 1.44], [8.2, 0.37, 8.14], [4.73, 10.23, 9.91], [10.61, 9.03, 8.12], [2.31, 1.31, 2.86], [7.13, 5.23, 7.35], [0.39, 5.18, 9.71], [1.88, 6.59, 4.13], [9.15, 2.15, 6.2], [6.57, 3.93, 9.48], [3.68, 8.03, 10.92], [1.69, 6.22, 7.49], [9.48, 1.13, 10.59], [1.67, 10.51, 8.98], [1.53, 2.42, 5.38], [10.74, 4.46, 5.87], [2.82, 5.9, 9.8], [10.67, 5.17, 2.8], [1.27, 9.8, 3.69], [10.37, 2.39, 3.55], [6.13, 8.37, 0.92], [4.41, 1.26, 5.16]], "Si": [[2.98, 6.33, 2.94], [4.26, 4.38, 3.87], [7.32, 5.79, 5.81], [5.67, 0.84, 6.08], [1.66, 0.79, 1.45], [10.04, 2.51, 9.97], [1.75, 5.18, 8.79], [2.51, 6.93, 0.02], [0.76, 10.06, 7.7], [5.96, 5.1, 8.55], [5.11, 0.76, 10.55]], "Sn": [[5.52, 8.17, 10.0], [9.21, 8.41, 4.54], [1.87, 8.43, 4.93], [8.93, 0.14, 6.31]]}}, "density": {"method": "The volume that VASP's r²SCAN+rVV10 gave after the learned potential's quench.", "known_error": "It was 4% from the measured density (root mean square) in 45 oxide glasses and dense films.", "g_per_cm3": 5.41}, "thermal_conductivity": {"method": "Calculated by the harmonic theory of Allen and Feldman, in r²SCAN+rVV10 without spin, by our plane-wave PAW DFT code. That relaxed the cell's atoms again at its volume, to 0.003 eV/Å, and found its force constants by perturbation theory, at 500 eV and Γ. They were interpolated to 4×4×4 wavevectors, with the long-ranged forces of the Born charges. A mode's diffusivity sums its couplings to the others by the heat flux, and we gave that sum's delta function a Gaussian's standard deviation of 1.2 meV, which is four spacings of the lower half of the modes. The modes have Bose–Einstein statistics, and the structure is frozen at every temperature. Anharmonicity, the long free paths of sound waves, any electrons' heat and a film's interfaces are left out.", "known_error": "It usually reads low, and it failed its check on films. For about 55 bulk oxide glasses at room temperature, it gave a median 0.8 of the measured value, and 0.65 to 1.1 for eight in ten. About a quarter of those were measured as diffusivities, which we multiplied by our own heat capacities. For 19 oxide and nitride films the median was 0.8 too, but that range was 0.5 to 1.6, and it predicted the changes between one laboratory's films no better than assuming none. In–Zn and In–Ga–Zn oxides read 0.45 to 0.75, and no oxide of Hf or Zr could be checked. Other temperatures are nearly unchecked, and the cold values can be much lower still, as Si₃N₄'s was at 100 K.", "at_300_k_w_per_m_k": 0.606, "along_x_y_and_z_at_300_k_w_per_m_k": [0.6, 0.55, 0.669], "by_temperature_w_per_m_k": {"100 K": 0.355, "150 K": 0.459, "200 K": 0.527, "250 K": 0.574, "300 K": 0.606, "400 K": 0.647, "500 K": 0.671, "600 K": 0.685}}, "dielectric_response": {"method": "Perturbation theory in r²SCAN+rVV10 by our DFT code, on a shifted 2×2×2 mesh, with the ions' part from the harmonic modes at Γ. One soft mode can dominate that part in a cell.", "known_error": "These weren't themselves checked against measurements. In 356 oxide cells both constants were a median 2% above those of a method in VASP, whose static constant erred by about 25% against measured oxides. That one was 1.6 to 1.8 times too high for five of nine films with much La or Zr, and only 0.4 to 0.6 of the four highest measured constants, those of Nb₂O₅, SrTa₂O₆, LaLuO₃ and a bismuth borate.", "electronic_dielectric_constant": 3.59, "static_dielectric_constant": 13.5, "mean_born_charges_e": {"In": 3.24, "O": -1.95, "Si": 3.26, "Sn": 3.91}}, "run_times": ["r²SCAN+rVV10 relaxation, perturbation theory with a field and Allen–Feldman sums in our DFT code (100 atoms): 631 s on 16 vCPUs (AMD EPYC)."]}